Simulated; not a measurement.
{"formula": "YHfFe10", "space_group": "Pmmm", "property": "Bader charges", "method": {"name": "r²SCAN, with Bader's analysis of the density", "program": "our DFT code", "known_error": "In our tests on over 100 crystals, our DFT code's and VASP's mean charges of an element differed by 0.01 e in the median, and by about 0.3 e at most, in perchlorates, where our DFT code's match a calculation with all the electrons."}, "notes": ["Sites are numbered by element in the order of the structure's list, and are given only where an element's atoms differ by 0.05 e or more.", "A Bader charge is not an oxidation state: in a salt it's usually smaller, and in an alloy it also counts how the atoms share the space.", "Our own script averages the atoms' charges, and gives any maximum of the density on a bond between two like atoms of a non-metal or metalloid to those atoms.", "Electrons between the atoms, as in an electride, count as an atom's unless the density has a maximum there.", "The values leave out spin–orbit coupling.", "The remaining notes are on the crystal's structure and ground state.", "r²SCAN puts the magnetic metals Cr, Fe and Co too low in energy beside many of their compounds, so one that has been made can seem unstable, most of all where that element is among its competing phases.", "r²SCAN can give a metal moments that are too large, or that the real one lacks, and can choose the wrong order."], "values": {"mean_charges_e": {"Y": 1.65, "Hf": 1.61, "Fe": -0.33}, "charges_of_unlike_sites_e": {"Fe1": -0.26, "Fe2": -0.28, "Fe3": -0.37, "Fe4": -0.42, "Fe5": -0.28}, "mean_basin_volumes_Å3": {"Y": 14.8, "Hf": 14.9, "Fe": 14.2}}, "structure": {"cell": {"a": 3.971, "b": 4.973, "c": 8.676}, "sites": [["Y", "1a", 0, 0, 0], ["Hf", "1g", 0, 0.5, 0.5], ["Fe", "1d", 0.5, 0, 0.5], ["Fe", "1f", 0.5, 0.5, 0], ["Fe", "2q", 0, 0, 0.3394], ["Fe", "2r", 0, 0.5, 0.1771], ["Fe", "4v", 0.5, 0.2531, 0.2575]], "relaxed_in": "r²SCAN", "starting_structure": "a calculated one from the Alexandria database"}, "ground_state": {"method": "r²SCAN", "program": "our DFT code", "energy_above_hull_meV_per_atom": 73, "magnetic_order": "ferrimagnetic"}, "run_times": {"this_property": ["Our DFT code, r²SCAN single point with Bader charges (12 atoms, 504 k-points, spin-polarised): 58 s on 16 vCPUs (AMD EPYC)."]}}